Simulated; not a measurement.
{"formula": "Zr2RhAl3", "space_group": "R-3m", "property": "plasma frequency and Fermi velocity", "method": {"name": "r²SCAN", "program": "The DFT code and BoltzTraP2 26.3.1", "known_error": "In our tests on 28 metals, its plasma frequencies missed the measured ones by 13% in the median and were mostly too high, most of all in the magnets Fe and FeSn, at 1.7 and 2.6 times the measured."}, "notes": ["BoltzTraP2 interpolated the bands from 231 irreducible k-points. The sums over the Fermi surface are at 300 K, without spin–orbit coupling. The plasma frequency is Drude's, unscreened. All electrons are taken to have one mean free path λ, which isn't calculated. Correlations that make electrons heavier are left out."], "structure": {"cell": {"a": 5.302, "c": 12.621}, "sites": [["Zr", "6c", 0, 0, 0.372], ["Rh", "3a", 0, 0, 0], ["Al", "9d", 0.5, 0, 0.5]], "relaxed_in": "r²SCAN", "starting_structure": "a calculated one, made by putting other elements into a structure from the Materials Project or the Crystallography Open Database and relaxing it with the learned potential PET-OMat"}, "values": {"plasma_frequency_eV": 3.59, "rms_fermi_velocity_1e5_m_per_s": 3.49, "resistivity_times_mean_free_path_1e-16_ohm_m2": 14.6, "lowest_plasma_frequency_eV": 3.19, "highest_plasma_frequency_eV": 4.28, "resistivity_times_mean_free_path_along_best_axis_1e-16_ohm_m2": 10.7, "resistivity_times_mean_free_path_along_worst_axis_1e-16_ohm_m2": 17.8}, "ground_state": {"method": "r²SCAN", "program": "dft", "energy_above_hull_meV_per_atom": 8, "magnetic_order": "none"}, "notes_on_the_results": {"notes": ["The plasma frequency is 3.19 eV in the ab plane and 4.28 along c, with a root mean square of 3.59. On their own k-mesh, these sums have 0.69 states per eV and atom at the Fermi level.", "The resistivity times λ is 17.8 × 10⁻¹⁶ Ω m² in the ab plane and 10.7 along c, with a harmonic mean of 14.6.", "The remaining notes are on the crystal's structure and ground state.", "The crystal lies 8 meV per atom above another structure of this formula, one from Alexandria in space group P6_3/mmc."]}, "run_times": {"this_property": ["r²SCAN single point with band energies, 3 runs (6 atoms, 448 k-points): from 11 s (bands at 85 k-points) to 16 s (bands at 231 k-points) on 4 vCPUs (AMD EPYC), summing to 42 s.", "BoltzTraP2, band interpolation and Boltzmann transport, 2 runs (6 atoms, 5 bands): 3 s (85 irreducible k-points) and 4 s (231 irreducible k-points) on 4 vCPUs (Intel Xeon).", "Together these used 3.3 vCPU-minutes."]}}